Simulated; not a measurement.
{"formula": "TlH2I", "space_group": "Pmmn", "property": "band gap", "method": {"name": "HSE06, without phonons or spin–orbit coupling, but for the values that name the coupling", "program": "dft", "known_error": "In our tests on ten halides of Tl or Pb, HSE06 without spin–orbit coupling missed the measured gap by 0.3 eV on average, either way."}, "notes": ["HSE06's band edges were sought on its k-mesh, at points where the ground state's bands lie at or near their edges, and where its own levels pointed to a narrower gap. So a place that symmetry doesn't fix is usually taken from those bands, and is only rough.", "The change that spin–orbit coupling makes to the gap is from HSE06 made self-consistent with it.", "In our tests on five halides of Tl or Pb, HSE06's gap with the coupling was 0.4 to 1.0 eV narrower than the measured one.", "Coordinates of k are in the reciprocal axes of the conventional cell."], "values": {"band_gap_eV": 3.56, "gap_type": "indirect", "valence_top_at": "near k = (0, 0.45, 0.39)", "conduction_bottom_at": "near k = (0.45, 0, 0)", "least_direct_gap_eV": 3.61, "least_direct_gap_at": "near k = (0.45, 0, 0)", "band_gap_with_spin_orbit_eV": 3.1, "gap_type_with_spin_orbit": "indirect, but nearly direct", "least_direct_gap_with_spin_orbit_eV": 3.12}, "structure": {"origin_choice": 2, "cell": {"a": 4.874, "b": 4.888, "c": 8.348}, "sites": [["Tl", "2a", 0.25, 0.25, 0.2181], ["H", "4f", 0.6733, 0.25, 0.5105], ["I", "2a", 0.25, 0.25, 0.8268]], "relaxed_in": "r²SCAN+rVV10", "starting_structure": "a calculated one from the Alexandria database"}, "ground_state": {"method": "r²SCAN+rVV10", "program": "dft", "energy_above_hull_meV_per_atom": 29, "band_gap_eV": 3.23, "band_gap_with_spin_orbit_eV": 2.73, "magnetic_order": "none"}, "run_times": {"this_property": ["HSE06 single point with band energies, 2 runs (8 atoms): 9 s (18 k-points, bands at 4 k-points) and 13 s (32 k-points, bands at 6 k-points) on 16 vCPUs (Intel Xeon).", "HSE06+SOC single point with band energies (8 atoms, 18 k-points, bands at 4 k-points): 27 s on 16 vCPUs (AMD EPYC).", "Together these used 13 vCPU-minutes."]}}